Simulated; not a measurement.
{"formula": "Ni3S2", "space_group": "R32", "property": "sound speeds, the Debye temperature, and rough estimates of the thermal conductivity", "method": {"name": "Christoffel's equation for sound, starting from the crystal as relaxed in revPBE+D3", "program": "dft", "run_in": "revPBE+D3", "by_quantity": ["Debye temperature, longitudinal speed of sound, transverse speed of sound: revPBE+D3, from the elastic constants"], "in_general": "The elastic constants, from strained cells in the ground state's own method, give the speeds and the Debye temperature. Cahill's model gives the conductivity of a glass, and Slack's formula a rough one for the crystal, with no scattering calculated and the anharmonicity guessed from Poisson's ratio. In our test on 51 measured crystals, with r²SCAN's elastic constants, Slack's was typically off by a factor of 2.6, either way. The ground state's own program gives the stresses. Our own scripts fit the elastic constants to them, and apply the published formulas."}, "caution": "Some of these results are doubtful; see the notes after them.", "values": {"longitudinal_sound_speed_of_a_polycrystal_in_km/s": 5.9, "shear_sound_speed_of_a_polycrystal_in_km/s": 3.08, "Debye_mean_of_the_sound_speeds_in_km/s": 3.43, "highest_sound_speed_in_any_direction_in_km/s": 6.19, "lowest_sound_speed_in_any_direction_in_km/s": 2.74, "acoustic_impedance_of_a_polycrystal_in_MRayl": 36.6, "Debye_temperature_from_the_elastic_constants_in_K": 436, "least_lattice_thermal_conductivity_at_300_K_by_Cahill's_model_in_W/(m_K)": 1.05, "lattice_thermal_conductivity_at_300_K_by_Slack's_formula_in_W/(m_K)": null}, "structure": {"cell": {"a": 5.637, "c": 6.996}, "sites": [["Ni", "9d", 0.7435, 0, 0], ["S", "6c", 0, 0, 0.25]], "relaxed_in": "revPBE+D3", "starting_structure": "a measured one from the Crystallography Open Database"}, "notes_on_the_results": {"notes": ["Sound, from the elastic constants by the DFT code's revPBE+D3: in a polycrystal 5.90 km/s lengthwise and 3.08 in shear, from a bulk modulus of 137 GPa, a shear modulus of 59.1 GPa and a density of 6.22 g/cm³. Its acoustic impedance is 36.6 MRayl.", "The three waves' speeds in km/s are 6.17, 3.11 and 2.74 along a; 6.04, 2.99 and 2.99 along c. Over all directions they range from 2.74 to 6.19.", "Debye temperature: 436 K, from a mean speed of 3.43 km/s, which is over the single crystal's directions and weights the slowest waves most.", "Cahill's model gives 1.05 W/(m K) at 300 K for the conductivity that its lattice would have as a glass, which is roughly the least that it could have.", "In revPBE+D3 it is a metal, whose electrons carry and scatter heat, so Slack's estimate is left out."], "on_the_method": {"caveats": ["D3's coefficients change steeply with this crystal's size, which may have given it a false cell, energy, modulus or magnetic order."]}}, "run_times": {"this_calculation": ["revPBE+D3 relaxation in a fixed cell for the elastic constants, 4 runs (5 atoms, 17×17×17 k-mesh): from 74 s to 3.8 min (both of those: 5 steps) on 16 vCPUs, summing to 8.6 min."]}}